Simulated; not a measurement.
{"formula": "Sc4Ir2PdGa", "space_group": "R-3m", "property": "optical response and colour of a metal", "method": {"name": "r²SCAN", "program": "dft", "known_error": "In our tests on 21 metals, its reflectance near 633 nm missed the measured one by 4 percentage points in the median, but by 19 to 28 in copper, TiN and AuAl₂, and in an earlier test by 38 in VN."}, "notes": ["The spectrum is that of independent particles, without local fields or spin–orbit coupling. The free electrons' damping isn't calculated, but taken as 0.1 eV. The transitions between bands are smeared by 0.1 eV, and their lifetimes, which would smooth peaks and dips, are left out.", "A reflectance is a flat surface's at normal incidence, and the colour is that of its mirror reflection in daylight. They and ε are means over polarisations. The film is free-standing and has that mean ε, and the sunlight is AM1.5G. The sphere is far smaller than the wavelength, and a value for a range is a mean over photon energy. The dip is the lowest clear local minimum from 390 to 750 nm, and its place is only rough.", "The lowest plasmon is taken as the first energy at which ε₁ rises through zero with an ε₂ under 2, or under 5 if that zero is sharp. The strongest peak of energy loss can lie far higher. Over 8 eV ε₁ often grazes zero, so the plasmon can be many eV wide, and another zero could have counted. Its energy hasn't been tested against measurement."], "structure": {"cell": {"a": 4.61, "c": 22.676}, "sites": [["Sc", "6c", 0, 0, 0.1234], ["Sc", "6c", 0, 0, 0.3737], ["Ir", "6c", 0, 0, 0.249], ["Pd", "3a", 0, 0, 0], ["Ga", "3b", 0, 0, 0.5]], "relaxed_in": "r²SCAN", "starting_structure": "a calculated one from the Alexandria database"}, "values": {"unscreened_plasma_energy_of_free_electrons_eV": 4.86, "least_unscreened_plasma_energy_over_polarisations_eV": 4.47, "polarisation_of_plasmon_and_onset": "across c", "lowest_plasmon_eV": 13.36, "interband_onset_eV": null, "reflectance_percent": {"450 nm": 33, "550 nm": 35, "633 nm": 44, "650 nm": 47}, "permittivity_at_633_nm": {"ε1": -1.7, "ε2": 7.9}, "dip_in_reflectance": {"wavelength_nm": 430, "reflectance_percent": 32}, "interband_ε2": {"0.5 eV": 58, "0.75 eV": 49, "1 eV": 31, "1.25 eV": 17, "1.5 eV": 10, "2 eV": 7.4, "3 eV": 8.2, "5 eV": 14}, "plasmonic_quality_−ε1/ε2_at_633_nm": 0.21, "colour_CIELAB": {"L*": 67, "a*": 3, "b*": 3, "C*": 4}, "sunlight_absorbed_by_an_opaque_piece_percent": 43, "daylight_through_a_10_nm_film_percent": 46, "width_of_hyperbolic_range_eV": 0.0, "absorption_of_a_small_sphere_in_water_um2_per_um3": {"400 to 700 nm": 20, "700 to 1350 nm": 7.6}, "mean_interband_ε2_from_800_to_2500_nm": 32}, "ground_state": {"method": "r²SCAN", "program": "dft", "energy_above_hull_meV_per_atom": 27, "magnetic_order": "none"}, "notes_on_the_results": {"notes": ["The free electrons' plasma energy is 4.86 eV (5.0 across c and 4.5 along c). The plasmon is given for light polarised across c, where the crystal conducts best. That polarisation's ε₁ first rises through zero at 2.04 eV, but with an ε₂ of 7.9 that is too damped to count as a plasmon. The lowest zero that is sharp, or has little loss, is the plasmon at 13.36 eV.", "Up to 8 eV, the mean ε₂ of the transitions between bands has a local peak of 18 at 4.5 eV. For light polarised across c, the ε₂ of the transitions between bands is already over 1 at 0.3 eV, the lowest energy that is looked at, so no onset is given. A clear window, in which it stays under 1 just above the plasmon, is looked for only where the plasmon lies under 5 eV.", "Between 0.5 and 5 eV, a small sphere of it in water absorbs with its most prominent peak at 1.97 eV, where its cross-section for each volume is 25 μm² per μm³ and ε is −1.9 + 7.3i for the polarisation that absorbs most. By 5 eV that cross-section has risen further, to 37. The sphere's plasmon needs ε₁ near −3.5 and a small ε₂."]}, "run_times": {"this_property": ["r²SCAN single point with independent-particle optics (8 atoms, 500 k-points, 133 bands, k·p interpolation between the k-points): 1.8 min on 4 vCPUs (AMD EPYC)."]}}